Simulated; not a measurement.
{"molecule": "MnI(CO)", "what": "The cross section and rate for the ionisation of carbonyliodomanganese by electrons, with its polarisability, in the gas", "formula": "CIMnO", "ligands": {"CO": "carbonyl"}, "about": "Each species is calculated as one molecule in vacuum, in its lowest form found. Molecules are chosen to fill series, and some have never been made.", "series": ["The ions of MI(CO), in the gas", "The ions of Mn(CO)X, in the gas", "The ions of MnI(CO)ₙ, in the gas"], "method": {"structure": "The lowest form found of the neutral, a quintet, from starts that the learned potential OrbMol-v2 proposed. It was relaxed in ωB97X-D3(BJ), in PySCF.", "cross_section": "The binary-encounter-Bethe (BEB) model of Kim and Rudd (Phys. Rev. A 50, 3954), a formula with no fitted constant, on the binding and kinetic energies of Hartree–Fock orbitals from PySCF 2.15.1. Those are in def2-TZVP. The level with the largest share (77%) of the orbital that ωB97X-D3(BJ)'s ion lacks is moved to ωB97M-V's vertical ionisation energy, as is any that lies above that, and the others keep Hartree–Fock's energies, which are often too deep. The rates depend strongly on those levels, so they're rougher than the peak. It's the total over all the ions that a collision gives, but leaves out excitation followed by autoionisation. Orbitals of like energies are listed together. Atoms beyond Ne have that basis uncontracted, and SBKJC core potentials, after Huo and Kim (Chem. Phys. Lett. 319, 576). Ionisation from those cores is left out.", "on_G₀W₀'s_levels": "The same sum, on ωB97X-D3(BJ)'s orbitals in that basis, with their binding energies from PySCF's G₀W₀ (density-fitted, by analytic continuation), and with no level moved. Each estimates a band of the photoelectron spectrum, without spin–orbit coupling, though beyond about 20 eV a real band often breaks up into satellites. Levels that DFT puts deeper than 40 eV only keep DFT's energies, and are marked so. A level's make-up is Löwdin's, in the free atoms' orbitals. Each spin has levels of its own, which only roughly stand for the ion's multiplets.", "dipole_and_polarisability": "ωB97M-V without its VV10 term, in PySCF, with all electrons in x2c-TZVPPall and diffuse functions. The polarisability is the electronic part alone, from the dipole in small static fields."}, "checks_against_measurements": ["On 1 measured peak cross section of a transition metal's compound, BEB on Hartree–Fock's levels is off by 0.30 Å² (2.0%), but that is too few to judge. BEB on G₀W₀'s levels is off by 9.7%.", "The rates, and the cross sections away from the peak, aren't checked.", "On 23 measured first photoelectron bands of transition metals' compounds (mostly closed shells), G₀W₀ is off by a mean of 0.25 eV (2.6%) and at most 0.7 eV, which passes the limit of 5% that was set beforehand. Their deeper levels aren't checked.", "On 16 measured polarisabilities (of hydrides, halides, three metallocenes and OsO4), ωB97M-V is off by a mean of 0.31 Å³ (3.6%), which passes the limit of 6% that was set beforehand, as do its trends. It had no case like this one, so this counts as unchecked."], "doubts": ["Some of these results are doubtful; see the notes after them."], "vertical_ionisation_energy_eV": {"ωB97M-V": 7.56, "PBE0-D3(BJ)": 7.56, "r²SCAN-D4": 7.58, "B2GP-PLYP-D3(BJ)": 7.19, "CCSD(T)": 7.27}, "Hartree–Fock_orbitals_[binding_eV,kinetic_eV,electrons]": [[7.7, 43.5, 1, "moved to the ionisation energy"], [10.1, 15.3, 2], [10.3, 12.8, 2], [11.4, 16.5, 2], [14.6, 77.9, 1], [15.0, 54.3, 1], [15.7, 56.7, 1], [15.8, 50.0, 1], [17.3, 50.3, 1], [18.1, 55.4, 1], [18.5, 170.0, 4], [18.7, 114.6, 1], [20.6, 74.8, 1], [21.6, 63.6, 1], [23.9, 10.7, 1], [23.9, 14.5, 1], [39.6, 77.2, 2], [62.1, 92.0, 3], [76.3, 94.6, 3], [101.0, 50.3, 1], [112.9, 51.2, 1], [307.6, 436.0, 2], [560.7, 794.4, 2]], "BEB_cross_section_Å²": {"8 eV": 0.0443, "10 eV": 0.258, "12 eV": 1.22, "15 eV": 2.9, "20 eV": 5.29, "30 eV": 8.42, "50 eV": 10.6, "70 eV": 10.9, "100 eV": 10.4, "200 eV": 8.29, "500 eV": 4.97, "1000 eV": 3.05}, "its_peak": {"eV": 67, "Å²": 10.9}, "BEB_rate_coefficient_for_Maxwellian_electrons_m³_per_s": {"kT = 2 eV": {"value": 6.1e-16, "with_the_methods'_highest_and_lowest_ionisation_energies": [6.1e-16, 6.8e-16]}, "kT = 3 eV": {"value": 3.9e-15, "with_the_methods'_highest_and_lowest_ionisation_energies": [3.9e-15, 4.2e-15]}, "kT = 5 eV": {"value": 2.1e-14, "with_the_methods'_highest_and_lowest_ionisation_energies": [2.1e-14, 2.2e-14]}, "kT = 10 eV": {"value": 9e-14, "with_the_methods'_highest_and_lowest_ionisation_energies": [9e-14, 9.2e-14]}}, "on_G₀W₀'s_levels": {"G₀W₀_levels_[binding_eV,kinetic_eV,electrons,make-up]": [[7.4, 78.0, 1, "42% Mn 3d, 28% C 2p"], [9.2, 29.2, 1, "91% I 5p"], [9.3, 23.8, 1, "94% I 5p"], [9.5, 14.0, 1, "96% I 5p"], [9.5, 20.2, 1, "89% I 5p"], [10.2, 43.6, 1, "60% I 5p, 21% Mn 4s"], [10.5, 17.3, 1, "87% I 5p"], [11.1, 105.0, 1, "55% Mn 3d, 23% I 5p"], [11.2, 144.3, 1, "88% Mn 3d"], [12.0, 151.0, 1, "90% Mn 3d"], [12.0, 169.0, 2, "100% Mn 3d"], [15.7, 54.7, 1, "65% O 2p, 30% C 2p"], [15.9, 51.1, 1, "28% C 2p, 27% C 2s"], [16.0, 63.6, 1, "24% O 2p, 23% C 2p"], [16.3, 54.4, 3, "66% O 2p, 30% C 2p"], [19.4, 67.7, 2, "48% O 2p, 24% C 2s"], [20.2, 11.4, 2, "92% I 5s"], [35.0, 78.6, 2, "58% O 2s"], [55.9, 91.9, 3, "100% Mn 3p", "DFT's"], [61.6, 93.7, 3, "100% Mn 3p", "DFT's"], [88.7, 50.1, 1, "99% Mn 3s", "DFT's"], [94.0, 50.8, 1, "99% Mn 3s", "DFT's"], [283.0, 435.4, 2, "100% C 1s", "DFT's"], [525.5, 793.7, 2, "100% O 1s", "DFT's"]], "BEB_cross_section_Å²": {"8 eV": 0.0437, "10 eV": 0.423, "12 eV": 1.6, "15 eV": 3.41, "20 eV": 5.96, "30 eV": 9.43, "50 eV": 11.9, "70 eV": 12.3, "100 eV": 11.9, "200 eV": 9.61, "500 eV": 5.82, "1000 eV": 3.59}, "its_peak": {"eV": 70, "Å²": 12.3}, "BEB_rate_coefficient_for_Maxwellian_electrons_m³_per_s": {"kT = 2 eV": 7.5e-16, "kT = 3 eV": 4.7e-15, "kT = 5 eV": 2.4e-14, "kT = 10 eV": 1e-13}, "agreement": "Its first level, at 7.36 eV, is 3% below ωB97M-V's vertical ionisation energy without its spin–orbit shift. Its peak is 13% above that on Hartree–Fock's levels, and its rate at kT = 3 eV is 20% above theirs."}, "in_ωB97M-V": {"dipole_moment_D": 2.41, "mean_polarisability_Å³": 15.0}, "atoms_in_ωB97X-D3(BJ)_Å": "Mn 0.000 0.000 0.000; I -1.964 0.778 1.356; C 1.512 -0.591 -1.051; O 2.409 -0.940 -1.673", "notes_on_the_results": {"doubts": ["In the reference determinant of CCSD(T), MnI(CO) is a mixture of spins (⟨S²⟩ is 6.60, against 6.00 for a pure quintet), which makes CCSD(T) and B2GP-PLYP-D3(BJ) less sure."]}, "run_times": ["ωB97X-D3(BJ) relaxations of a neutral species, with its vibrations, and its single points in four functionals and with spin–orbit coupling, and its ions at that structure, its Hartree–Fock orbitals and its dipole in small fields, in PySCF (4 atoms): 1,101 s on 4 vCPUs (AMD EPYC).", "ωB97X-D3(BJ) single points of a neutral and its cation, with the neutral's Hartree–Fock orbitals and G0W0 levels, in PySCF (4 atoms): 86 s on 4 vCPUs (AMD EPYC)."]}